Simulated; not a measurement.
{"formula": "Co2Ge3S3", "space_group": "R-3", "property": "dielectric response", "method": {"name": "r²SCAN perturbation theory, at 0 K", "program": "dft", "known_error": "In our tests against measurements, in r²SCAN, electronic permittivities over 5, in transition metals' compounds, were typically 16% too high (12 crystals), and static ones from 20 to 40 were 16% off (20, mostly measured at room temperature)."}, "notes": ["In our tests on crystals that have gaps under 1.5 eV and no Pb or Bi, the electronic permittivity was up to 40% off.", "The indices and the reflectance, at normal incidence, hold well below the gap and above the vibrations, and the polarisability is by Clausius and Mossotti's relation. A single permittivity is a mean over directions, and the single index and the reflectance follow from the mean electronic permittivity. The principal indices are listed lowest first, and the birefringence is their spread.", "Tensors have x along a and y in the plane of a and b, and a Born tensor is that of the atom at its site's listed position, with a row for each direction of the field. An element's sites are numbered in the structure's order.", "The listed frequencies are harmonic, at Γ and transverse, with each degenerate set given once. Stability away from Γ wasn't calculated."], "caution": "Some of these results are doubtful; see the notes after them.", "structure": {"cell": {"a": 11.304, "c": 13.877}, "sites": [["Co", "6c", 0, 0, 0.2447], ["Co", "18f", 0.0004, 0.4981, 0.7563], ["Ge", "18f", 0.0109, 0.8376, 0.3396], ["Ge", "18f", 0.0602, 0.4557, 0.6057], ["S", "18f", 0.0189, 0.8381, 0.8345], ["S", "18f", 0.0538, 0.4529, 0.1002]], "relaxed_in": "r²SCAN", "starting_structure": "a calculated one from the Materials Project"}, "values": {"static_permittivity": 22.0, "electronic_permittivity": 15.8, "ionic_permittivity": 6.22, "refractive_index": 3.97, "principal_refractive_indices": [3.965, 3.971, 3.971], "birefringence": 0.006, "reflectance_below_the_gap": 0.357, "electronic_polarisability_Å3_per_formula_unit": 25.4, "static_permittivity_tensor": [[22.2, 0, 0], [0, 22.2, 0], [0, 0, 21.5]], "electronic_permittivity_tensor": [[15.8, 0, 0], [0, 15.8, 0], [0, 0, 15.7]], "born_charges_e": [{"site": "Co1", "mean": -3.87, "tensor": [[-3.9, -0.03, 0], [0.03, -3.9, 0], [0, 0, -3.8]]}, {"site": "Co2", "mean": -3.76, "tensor": [[-3.58, 0.1, -0.15], [0.14, -3.79, 0.14], [-0.05, 0.16, -3.9]]}, {"site": "Ge1", "mean": 3.07, "tensor": [[3.8, 0.14, 0.13], [0.15, 2.67, 0.15], [0.13, 0.33, 2.73]]}, {"site": "Ge2", "mean": 3.04, "tensor": [[2.8, -0.13, 0.43], [-0.1, 3.0, -0.47], [0.55, -0.51, 3.32]]}, {"site": "S1", "mean": -0.52, "tensor": [[-0.21, 0.03, -0.01], [-0.12, -0.68, 0.05], [0.2, -0.36, -0.66]]}, {"site": "S2", "mean": -0.54, "tensor": [[-0.67, -0.16, 0.33], [-0.1, -0.73, -0.34], [-0.2, 0.14, -0.22]]}], "infrared_active_frequencies_cm-1": [124, 126, 135, 140, 153, 155, 176, 182, 194, 195, 223, 232, 254, 266, 268, 271, 281, 284, 290, 293, 306, 324, 341, 350, 353, 357, 361, 373, 375, 384], "permittivity_that_each_adds": [0.26, 0.29, 0.12, 0.0, 0.0, 0.15, 0.0, 1.31, 0.49, 0.02, 0.24, 0.41, 0.79, 0.05, 0.17, 0.24, 0.16, 0.0, 0.57, 0.32, 0.09, 0.27, 0.0, 0.05, 0.09, 0.01, 0.05, 0.03, 0.02, 0.02], "other_optical_frequencies_cm-1": [97, 102, 127, 129, 133, 134, 156, 174, 177, 186, 201, 205, 240, 244, 247, 267, 268, 272, 281, 283, 291, 299, 310, 316, 343, 344, 353, 357, 365, 376, 377, 382], "highest_polar_longitudinal_frequency_cm-1": 385}, "ground_state": {"method": "r²SCAN", "program": "dft", "energy_above_hull_meV_per_atom": 0, "magnetic_order": "none"}, "notes_on_the_results": {"notes": ["The k-mesh may be coarse for the vibrations. It wasn't refined further, since a small error in their forces would change the static permittivity by under 4%.", "The least direct gap is only 0.91 eV in r²SCAN, whose gaps are usually too narrow, so the electronic permittivity and the figures that grow with it may be too large. In our tests r²SCAN's ε∞ was 7% above measurement in GaAs, but 29% in Cu₂O, whose band edge has d states.", "Of the 6.22 that the ions add to the mean permittivity, 1.31 comes from the vibration at 182 cm⁻¹ (kinetic energy 72% Ge, 15% S and 14% Co), 0.79 from that at 254 cm⁻¹ (54% S and 38% Ge) and 0.57 from that at 290 cm⁻¹ (49% S, 27% Ge and 25% Co). The lowest vibration that adds 0.1 or more is at 124 cm⁻¹ (92% Ge), and adds 0.26. The polar vibrations' mean frequency, weighted by what each adds and taken over inverse squares, is 204 cm⁻¹.", "The lowest optical vibration's kinetic energy is 76% Ge and 16% Co, and the highest one's 88% S.", "The structure's symmetry forbids piezoelectricity.", "The remaining notes are on the crystal's structure and ground state.", "At its size, the gap in r²SCAN is typically 20 to 40% too narrow, by our tests, and can be under half the real one."]}, "run_times": {"this_property": ["r²SCAN DFPT Γ-point phonons, permittivity and Born charges with their ground state (32 atoms, 54 k-points, further k-points of its own for the field's response): 10 s on one H100 GPU."]}}